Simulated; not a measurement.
{"formula": "MnFe2Co3Sn6", "space_group": "P2/m", "property": "electric field gradients and quadrupole couplings", "method": {"name": "r²SCAN", "program": "dft", "known_error": "In our tests on 74 crystals, none a known magnet or with a U, 83 quadrupole couplings lay typically 10% from the measured ones, but small ones can be far off, and in four salts with nearly degenerate d orbitals Fe's Mössbauer splittings were mostly 1.6 to 3 times too large."}, "notes": ["The gradients are for atoms at rest. Vzz is the tensor's principal value of largest size. A coupling is the size of eQVzz/h, for the isotope's tabulated quadrupole moment Q (Stone, IAEA, INDC(NDS)-0833, 2021). A site's number counts its element's sites in the structure's order.", "Spin–orbit coupling is left out, which can move the gradients at and beside Sn. In our tests it moved some heavy elements' by next to nothing, and Bi's in Bi₂Se₃ by over half.", "The gradients are those of the magnetic state, whose order, uneven filling of the orbitals or slight distortion can give a site a gradient or an asymmetry that the structure's symmetry forbids. Where it makes a site's atoms differ, the largest is given. An NQR line leaves out the hyperfine field of that order, which would split it.", "The remaining notes are on the crystal's structure and ground state.", "r²SCAN puts the magnetic metals Cr, Fe and Co too low in energy beside many of their compounds, so one that has been made can seem unstable, most of all where that element is among its competing phases. r²SCAN puts grey tin, the reference for Sn, about 0.1 eV per atom too far below white tin, the metal (against the real difference in Mehl et al., arXiv:2010.07168). So a metal's formation energy can be about 0.1 eV too high for each Sn atom, as our fit to measured intermetallics also finds, with a wide scatter. That changes its energy above the hull only where elemental Sn is a competing phase.", "r²SCAN can give a metal moments that are too large, or that the real one lacks, and can choose the wrong order."], "caution": "The crystal's structure or ground state is in some doubt; see the notes after the results.", "values": {"sites": {"Mn": {"Vzz_1e21_V_per_m2": -4.86, "asymmetry": 0.54, "isotope": "55Mn", "quadrupole_coupling_size_MHz": 38.8, "highest_NQR_line_MHz": 11.1}, "Fe1": {"Vzz_1e21_V_per_m2": -6.33, "asymmetry": 0.38}, "Fe2": {"Vzz_1e21_V_per_m2": 4.03, "asymmetry": 0.79}, "Co1": {"Vzz_1e21_V_per_m2": -2.14, "asymmetry": 0.7, "Vzz_axis": "along c", "isotope": "59Co", "quadrupole_coupling_size_MHz": 21.8, "highest_NQR_line_MHz": 4.43}, "Co2": {"Vzz_1e21_V_per_m2": -1.91, "asymmetry": 0.47, "Vzz_axis": "at 46° to its shortest bond (to Fe)", "isotope": "59Co", "quadrupole_coupling_size_MHz": 19.4, "highest_NQR_line_MHz": 4.06}, "Sn1": {"Vzz_1e21_V_per_m2": 45.2, "asymmetry": 0.1}, "Sn2": {"Vzz_1e21_V_per_m2": -19.5, "asymmetry": 0.14}, "Sn3": {"Vzz_1e21_V_per_m2": -21.8, "asymmetry": 0.16}}}, "structure": {"cell": {"a": 5.265, "b": 4.438, "c": 9.274, "beta": 89.17}, "sites": [["Mn", "1a", 0, 0, 0], ["Fe", "1d", 0.5, 0, 0], ["Fe", "1g", 0.5, 0, 0.5], ["Co", "1c", 0, 0, 0.5], ["Co", "2m", 0.2512, 0, 0.2384], ["Sn", "2m", 0.2468, 0, 0.7436], ["Sn", "2n", 0.2509, 0.5, 0.4107], ["Sn", "2n", 0.2491, 0.5, 0.0831]], "relaxed_in": "r²SCAN", "starting_structure": "a calculated one, made by putting other elements into a structure from the Materials Project or the Crystallography Open Database and relaxing it with the learned potential PET-OMat"}, "ground_state": {"method": "r²SCAN", "program": "dft", "energy_above_hull_meV_per_atom": 159, "magnetic_order": "antiferromagnetic"}, "notes_on_the_results": {"notes": ["By Löwdin's projections, Co1's d orbitals hold 7.95 electrons, and dxy + dx²−y² − (dxz + dyz)/2 − dz² is −0.07, with z along the axis of Vzz; Co2's d orbitals hold 7.93 electrons, and dxy + dx²−y² − (dxz + dyz)/2 − dz² is +0.03, with z along the axis of Vzz. These counts move charge from anions to cations, so they compare only between sites with like neighbours, and to about 0.03 electron. A positive imbalance makes Vzz more positive, but uneven p orbitals, which aren't counted, often outweigh it.", "At Mn, Fe1, Fe2, Sn1, Sn2 and Sn3, a coarser mesh of k-points may change the gradient by up to a quarter, or by 0.04 × 10²¹ V/m² where it is small.", "The remaining notes are on the crystal's structure and ground state.", "Against the structure on which the magnetic orders were first compared, the lowest one's relaxation strains the crystal by up to 2.2% and shifts atoms by up to 0.11 Å."]}, "run_times": {"this_property": ["r²SCAN single point with electric field gradients, 2 runs (24 atoms, spin-polarised): 4.0 min (224 k-points) and 8.2 min (432 k-points) on 16 vCPUs (AMD EPYC).", "r²SCAN single point (24 atoms, 224 k-points, spin-polarised): 4.8 min on 16 vCPUs (AMD EPYC).", "Together these used 4.5 vCPU-hours."]}}